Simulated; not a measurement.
{"formula": "CaNiGa5", "space_group": "P4/mmm", "property": "plasma frequency and Fermi velocity", "method": {"name": "r²SCAN", "program": "The DFT code and BoltzTraP2 26.3.1", "known_error": "In our tests on 28 metals, its plasma frequencies missed the measured ones by 13% in the median and were mostly too high, most of all in the magnets Fe and FeSn, at 1.7 and 2.6 times the measured."}, "notes": ["BoltzTraP2 interpolated the bands from 405 irreducible k-points. The sums over the Fermi surface are at 300 K, without spin–orbit coupling. The plasma frequency is Drude's, unscreened. All electrons are taken to have one mean free path λ, which isn't calculated. Correlations that make electrons heavier are left out."], "values": {"plasma_frequency_eV": 5.78, "rms_fermi_velocity_1e5_m_per_s": 8.56, "resistivity_times_mean_free_path_1e-16_ohm_m2": 13.6, "lowest_plasma_frequency_eV": 4.87, "highest_plasma_frequency_eV": 6.18, "resistivity_times_mean_free_path_along_best_axis_1e-16_ohm_m2": 12.1, "resistivity_times_mean_free_path_along_worst_axis_1e-16_ohm_m2": 18.0}, "structure": {"cell": {"a": 4.233, "c": 6.739}, "sites": [["Ca", "1a", 0, 0, 0], ["Ni", "1b", 0, 0, 0.5], ["Ga", "1c", 0.5, 0.5, 0], ["Ga", "4i", 0, 0.5, 0.3073]], "relaxed_in": "r²SCAN", "starting_structure": "a calculated one from the Alexandria database"}, "ground_state": {"method": "r²SCAN", "program": "dft", "energy_above_hull_meV_per_atom": 92, "magnetic_order": "none"}, "notes_on_the_results": {"notes": ["The plasma frequency is 6.18 eV in the ab plane and 4.87 along c, with a root mean square of 5.78. On their own k-mesh, these sums have 0.30 states per eV and atom at the Fermi level.", "The resistivity times λ is 12.1 × 10⁻¹⁶ Ω m² in the ab plane and 18.0 along c, with a harmonic mean of 13.6."]}, "run_times": {"this_property": ["r²SCAN single point with band energies, 2 runs (7 atoms, 384 k-points): 13 s (bands at 75 k-points) and 14 s (bands at 168 k-points) on 4 vCPUs (AMD EPYC).", "r²SCAN single point with band energies, 3 runs (7 atoms, 384 k-points): from 9 s to 9 s (both of those: bands at 320 k-points) on 16 vCPUs (AMD EPYC), summing to 27 s.", "BoltzTraP2, band interpolation and Boltzmann transport, 3 runs (7 atoms, 5 bands): from 13 s (75 irreducible k-points) to 16 s (405 irreducible k-points) on 4 vCPUs (AMD EPYC), summing to 44 s.", "Together these used 12 vCPU-minutes."]}}